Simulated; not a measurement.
{"formula": "CsGaUO2(PO4)2", "space_group": "P-1", "property": "dielectric response", "method": {"name": "r²SCAN perturbation theory, at 0 K", "program": "dft", "known_error": "In our tests against measurements, in r²SCAN, electronic permittivities under 5, in transition metals' compounds, were typically 10% off (4 crystals), and static ones under 20 were 4% off (85, mostly measured at room temperature), but no tested crystal had Pa or a heavier actinide."}, "notes": ["The indices and the reflectance, at normal incidence, hold well below the gap and above the vibrations, and the polarisability is by Clausius and Mossotti's relation. A single permittivity is a mean over directions, and the single index and the reflectance follow from the mean electronic permittivity. The principal indices are listed lowest first, and the birefringence is their spread.", "Tensors have x along a and y in the plane of a and b, and a Born tensor is that of the atom at its site's listed position, with a row for each direction of the field. An element's sites are numbered in the structure's order.", "The listed frequencies are harmonic, at Γ and transverse, with each degenerate set given once. Stability away from Γ wasn't calculated.", "The values leave out spin–orbit coupling.", "The remaining notes are on the crystal's structure and ground state.", "Where empty 5f levels set the gap, that in r²SCAN can be far narrower than a hybrid functional's, and we haven't tested it against measurement.", "With spin–orbit coupling a gap in r²SCAN is usually too narrow, so it needn't be nearer the real one than the gap without."], "values": {"static_permittivity": 6.44, "electronic_permittivity": 2.6, "ionic_permittivity": 3.83, "refractive_index": 1.61, "principal_refractive_indices": [1.567, 1.605, 1.668], "birefringence": 0.101, "reflectance_below_the_gap": 0.055, "electronic_polarisability_Å3_per_formula_unit": 21.7, "static_permittivity_tensor": [[5.85, -0.23, -0.77], [-0.23, 6.54, -0.48], [-0.77, -0.48, 6.93]], "electronic_permittivity_tensor": [[2.53, -0.01, -0.13], [-0.01, 2.57, -0.03], [-0.13, -0.03, 2.71]], "born_charges_e": [{"site": "Cs", "mean": 1.36, "tensor": [[1.49, 0.03, 0.03], [0.04, 1.4, -0.01], [0.08, 0.01, 1.19]]}, {"site": "Ga", "mean": 3.0, "tensor": [[3.25, 0.2, -0.09], [0.09, 2.86, -0.14], [0.33, -0.15, 2.88]]}, {"site": "U", "mean": 4.93, "tensor": [[4.73, 0.07, -0.56], [-0.08, 4.89, 0.16], [-0.53, 0.13, 5.17]]}, {"site": "P1", "mean": 3.94, "tensor": [[3.32, -0.38, -0.42], [0.69, 4.24, 0.54], [-1.02, 0.03, 4.26]]}, {"site": "P2", "mean": 3.52, "tensor": [[3.41, 0.26, 0.37], [-0.19, 2.83, -0.93], [-0.44, -0.28, 4.31]]}, {"site": "O1", "mean": -2.0, "tensor": [[-1.27, 0.73, 0.52], [0.62, -2.32, -1.19], [0.63, -1.23, -2.4]]}, {"site": "O2", "mean": -1.81, "tensor": [[-1.42, 0.76, 0.08], [0.6, -2.68, 0.11], [0.13, 0.09, -1.33]]}, {"site": "O3", "mean": -1.63, "tensor": [[-2.17, -0.51, -0.34], [-0.98, -1.57, -0.31], [-0.15, -0.08, -1.15]]}, {"site": "O4", "mean": -1.25, "tensor": [[-1.78, -0.58, -0.43], [-0.6, -1.16, -0.26], [-0.5, -0.27, -0.81]]}, {"site": "O5", "mean": -1.92, "tensor": [[-1.27, -0.33, 0.96], [-0.39, -1.55, 0.83], [1.01, 1.04, -2.94]]}, {"site": "O6", "mean": -1.66, "tensor": [[-1.21, 0.31, 0.33], [0.38, -1.45, 0.26], [0.41, 0.13, -2.31]]}, {"site": "O7", "mean": -1.71, "tensor": [[-1.78, -0.62, 0.52], [-0.55, -1.34, 0.54], [0.77, 0.61, -2.03]]}, {"site": "O8", "mean": -1.69, "tensor": [[-2.0, -0.21, -1.01], [0.16, -0.86, 0.25], [-0.97, -0.18, -2.21]]}, {"site": "O9", "mean": -1.2, "tensor": [[-1.91, -0.7, -0.2], [-0.74, -1.01, -0.21], [-0.06, -0.1, -0.7]]}, {"site": "O10", "mean": -1.88, "tensor": [[-1.4, 0.97, 0.23], [0.94, -2.29, 0.36], [0.28, 0.25, -1.95]]}], "infrared_active_frequencies_cm-1": [47, 52, 59, 89, 101, 109, 117, 140, 154, 168, 170, 179, 195, 206, 212, 237, 255, 265, 301, 322, 349, 361, 392, 428, 472, 485, 535, 547, 588, 604, 643, 672, 818, 907, 993, 1000, 1007, 1024, 1036, 1077, 1126, 1142], "permittivity_that_each_adds": [0.41, 0.39, 0.42, 0.02, 0.07, 0.01, 0.03, 0.04, 0.19, 0.05, 0.06, 0.13, 0.22, 0.18, 0.14, 0.17, 0.19, 0.1, 0.01, 0.04, 0.08, 0.17, 0.01, 0.03, 0.03, 0.02, 0.01, 0.03, 0.01, 0.03, 0.02, 0.02, 0.01, 0.05, 0.03, 0.08, 0.05, 0.05, 0.06, 0.14, 0.01, 0.0], "other_optical_frequencies_cm-1": [38, 41, 57, 65, 80, 83, 99, 104, 107, 122, 134, 141, 153, 162, 189, 196, 212, 224, 236, 255, 265, 301, 327, 347, 360, 403, 430, 470, 489, 539, 553, 577, 604, 672, 678, 836, 916, 996, 1003, 1024, 1027, 1041, 1046, 1078, 1163], "highest_polar_longitudinal_frequency_cm-1": 1180}, "structure": {"cell": {"a": 7.834, "b": 8.564, "c": 9.016, "alpha": 66.18, "beta": 70.22, "gamma": 83.58}, "sites": [["Cs", "2i", 0.1642, 0.1931, 0.4884], ["Ga", "2i", 0.2544, 0.9209, 0.012], ["U", "2i", 0.2848, 0.579, 0.6653], ["P", "2i", 0.027, 0.2356, 0.0566], ["P", "2i", 0.4578, 0.8266, 0.2833], ["O", "2i", 0.055, 0.7301, 0.7803], ["O", "2i", 0.0953, 0.0497, 0.1139], ["O", "2i", 0.1195, 0.7532, 0.027], ["O", "2i", 0.1319, 0.509, 0.5942], ["O", "2i", 0.1818, 0.3615, 0.9279], ["O", "2i", 0.2981, 0.8562, 0.4217], ["O", "2i", 0.3863, 0.0398, 0.7878], ["O", "2i", 0.41, 0.824, 0.1325], ["O", "2i", 0.4443, 0.6538, 0.7253], ["O", "2i", 0.4752, 0.3507, 0.6231]], "relaxed_in": "r²SCAN", "starting_structure": "a measured one from the Crystallography Open Database"}, "ground_state": {"method": "r²SCAN", "program": "dft", "energy_above_hull_meV_per_atom": 0, "magnetic_order": "none"}, "notes_on_the_results": {"notes": ["Of the 3.83 that the ions add to the mean permittivity, 0.42 comes from the vibration at 59 cm⁻¹ (kinetic energy 77% Cs), 0.41 from that at 47 cm⁻¹ (78% Cs and 10% U) and 0.39 from that at 52 cm⁻¹ (78% Cs). The polar vibrations' mean frequency, weighted by what each adds and taken over inverse squares, is 86 cm⁻¹.", "The lowest optical vibration's kinetic energy is 86% Cs, and the highest one's 62% O and 38% P.", "The structure's symmetry forbids piezoelectricity."]}, "run_times": {"this_property": ["r²SCAN DFPT Γ-point phonons, permittivity and Born charges with their ground state (30 atoms, 36 k-points, 4×4×4 k-mesh for the field's response in a reduced basis): 75 min on 16 vCPUs (Intel Xeon)."]}}